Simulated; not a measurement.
{"formula": "TlCuHfSe3", "space_group": "Cmcm", "property": "relaxed structure and formation energy", "method": {"name": "r²SCAN", "program": "our DFT code", "known_error": "On compounds other than oxides and halides in our tests, it missed measured formation enthalpies by 0.06 eV per atom and volumes by 1.6% on average. Its competing phases and elements may have used any of our builds. Put on one zero, their energies agreed within 0.13 meV per atom in nine of ten, but about one magnetic run in fifty ended in another state."}, "notes": ["A learned potential took the relaxation's first steps, and DFT finished it. No distortion of lower symmetry was looked for, except any that an order of spins or orbitals brings, so the crystal may be unstable against one.", "The values with spin–orbit coupling rest on a further run, with no atom moved. All the others leave it out. In our tests on six compounds, our DFT code and VASP differed by 0.01 eV per atom on average in the coupling's effect on the formation energy.", "The hull is built from a list of measured and predicted phases of these elements, in the same method. Most of those were relaxed by a learned potential and then loosely by DFT, which in a few left the potential's cell as it was.", "In our tests the cohesive energies of 22 transition metals missed by 0.4 eV per atom on average, and a compound carries its elements' errors in proportion.", "Without spin–orbit coupling, which lowers free atoms of Tl, Pb, Bi and Po, the cohesive energy is too high.", "A label such as Se1 counts that element's sites, in the structure's order.", "Our list of phases has no other structure of this formula, so none was compared.", "r²SCAN puts Cu's and Ag's filled d levels too high, so such a compound's gap is typically 0.6 to 1.1 eV too narrow, and can close."], "values": {"formation_energy_eV_per_atom": -1.0, "energy_above_hull_meV_per_atom": 0, "cohesive_energy_eV_per_atom": 4.32, "band_gap_eV": 0.71, "gap_is_direct": false, "least_direct_gap_eV": 0.74, "density_g_per_cm3": 7.91, "volume_Å3_per_atom": 23.9, "magnetic_order": "none", "formation_energy_with_spin_orbit_eV_per_atom": -0.971, "band_gap_with_spin_orbit_eV": 0.68, "least_direct_gap_with_spin_orbit_eV": 0.71, "dimensions_of_bonding": 3, "is_polar": false, "nearest_neighbours_Å": {"Cu–Se": 2.4, "Hf–Se": 2.7, "Tl–Se": 3.32}, "neighbours": {"Tl": "8 Se (2 at 3.32, 4 at 3.37 and 2 at 3.54 Å)", "Cu": "4 Se (2 at 2.40 and 2 at 2.44 Å) and 4 Hf at 3.23 Å [CuSe₄ tetrahedron, angles 104 to 116°]", "Hf": "6 Se (4 at 2.70 and 2 at 2.71 Å) and 4 Cu at 3.23 Å [HfSe₆ octahedron, angles 86 to 94°]", "Se1": "2 Cu at 2.44 Å (104° apart), 2 Hf at 2.71 Å and 2 Tl at 3.32 Å", "Se2": "1 Cu at 2.40 Å, 2 Hf at 2.70 Å and 3 Tl (2 at 3.37 and 1 at 3.54 Å)"}, "shortest_distances_of_other_pairs_Å": {"Tl–Cu": 3.69, "Tl–Tl": 3.85, "Cu–Cu": 3.85, "Hf–Hf": 3.85}, "lowest_mixture_of_other_formulas": [{"formula": "Tl2Cu2Hf3Se8", "space_group": "C2/m", "share_of_atoms": 0.781, "formation_energy_eV_per_atom": -1.119, "structure_is_from": "the Materials Project"}, {"formula": "TlCu2Se2", "space_group": "I4/mmm", "share_of_atoms": 0.104, "formation_energy_eV_per_atom": -0.318, "structure_is_from": "the Materials Project"}, {"formula": "Tl4HfSe4", "space_group": "P-1", "share_of_atoms": 0.094, "formation_energy_eV_per_atom": -0.86, "structure_is_from": "the Materials Project"}, {"formula": "Cu", "share_of_atoms": 0.021}], "energy_above_that_mixture_meV_per_atom": -12}, "structure": {"cell": {"a": 3.848, "b": 14.698, "c": 10.142}, "sites": [["Tl", "4c", 0, 0.2516, 0.25], ["Cu", "4c", 0, 0.5375, 0.25], ["Hf", "4a", 0, 0, 0], ["Se", "4c", 0, 0.9355, 0.25], ["Se", "8f", 0, 0.3758, 0.549]], "relaxed_in": "r²SCAN", "before_relaxation": {"source": "a calculated one from the Materials Project", "space_group": "Cmcm", "cell": {"a": 3.853, "b": 14.908, "c": 10.147}, "sites": [["Tl", "4c", 0, 0.2481, 0.25], ["Cu", "4c", 0, 0.5355, 0.25], ["Hf", "4a", 0, 0, 0], ["Se", "4c", 0, 0.9334, 0.25], ["Se", "8f", 0, 0.3765, 0.5488]]}}, "notes_on_the_results": {"notes": ["Through its 8 Se, Tl shares faces with 2 Tl, edges with 4 Tl, 3 Cu and 6 Hf, and corners with 4 Cu and 4 Hf. Through its 4 Se, Cu shares edges with 3 Tl and 4 Hf, and corners with 4 Tl and 2 Cu (Cu–Se–Cu 104°). Through its 6 Se, Hf shares edges with 6 Tl, 4 Cu and 2 Hf, and corners with 4 Tl and 2 Hf (Hf–Se–Hf 139°).", "The formation energy is relative to hcp Tl, fcc Cu, hcp Hf and trigonal Se.", "The relaxed crystal is itself among the listed phases, one from the Materials Project, and the Materials Project or the COD lists a sample in its space group.", "No moments survive from a start with parallel spins.", "The band gap is indirect, from the zone-boundary point k = (0, 1, 0) to Γ. The least direct gap lies at Γ. Here k is in the reciprocal axes of the conventional cell."]}, "run_times": {"relaxation_and_ground_state": ["Our DFT code, r²SCAN single point, 3 runs (12 atoms): from 19 s (40 k-points) to 69 s (192 k-points) on 4 vCPUs (AMD EPYC), summing to 2.1 min.", "Our DFT code, r²SCAN relaxation, 2 runs (12 atoms): 10 s (144 k-points, 2 steps) and 14 s (81 k-points, 7 steps) on 16 vCPUs (AMD EPYC).", "Our DFT code, r²SCAN single point with band energies (12 atoms, 96 k-points, bands at 99 k-points): 14 s on 16 vCPUs (AMD EPYC).", "Our DFT code, r²SCAN single point with band energies (12 atoms, 96 k-points, bands at 8 k-points): 27 s on 4 vCPUs (AMD EPYC).", "Our DFT code, r²SCAN+SOC single point with band energies (12 atoms, 40 k-points, bands at 10 k-points): 19 s on 16 vCPUs (AMD EPYC).", "Together these used 25 vCPU-minutes."]}}